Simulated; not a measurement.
{"material": "Ni₃Ge on GaP(001)", "family": "metallic compounds on III–V and II–VI semiconductors", "design": {"semiconductor": "GaP", "face": "(001)", "contact": "Ni3Ge"}, "name": "Ni₃Ge on GaP(001)", "semiconductor": "GaP", "semiconductor_face": "(001)", "contact": "Ni3Ge", "contact_structure": "Cu₃Au type", "contact_space_group": "Pm-3m", "spin": "none, so any magnetic order is left out", "terminating_element": null, "segregated_element": null, "method": "Periodic cells of alternating semiconductor and contact, each with two interfaces and its own orientation of the contact, which takes the strain. The learned potential PET-MAD chose each cell's endings and arrangement. Our DFT code then relaxed all but the semiconductor's middle in r²SCAN (PAW, 480 eV). A barrier joins r²SCAN's Fermi level to the bulk's HSE06 band edges through the electrostatic potential in that middle, with spin–orbit coupling in the valence edge. It and the interface energy are means of the cell's two interfaces. The interface energy is against the bulk semiconductor and the strained contact, whose strain energy is the learned potential's, at the chemical potentials given, which are in the middle of any range that is left free, and against the pure element for any added atoms. That with no reservoir has each cell at the potentials that favour it least, of those that the two crystals allow. A relaxation has settled once its forces are under 0.12 eV/Å and the next step promises under 0.03 eV, or once they are under 0.35 eV/Å and two steps have gained under 0.03 eV.", "check_against_measurements": {"summary": "This method failed its comparison with measurements on such contacts. Against 47 published barriers of cleanly laid contacts on III–V crystals, nearly all pure metals and two on an antimony-covered face, it was 0.30 eV off (root mean square), and 0.19 eV too low on average. The difference between two contacts on one crystal was 0.22 eV off, which is worse than the 0.17 eV of predicting none, though the difference between two semiconductors under one metal did beat that. These compounds, the ordered alloys and interface energies are unchecked. So these values are this method's, and aren't known to be a real contact's.", "properties": {}}, "notes": ["every interface is clean and at 0 K; the search lets the outer 3 to 4 Å of each crystal mix, which for a reactive metal can take up most or all of the contact, as that may be only 11 Å thick", "the search is short and can miss the lowest arrangement, and the barriers have no image lowering or band bending", "the k-mesh is shifted to leave out the zone's centre, so states at a band's very edge aren't sampled; a negative barrier means that the Fermi level lies in the band, and its size is rough", "VASP supplied the band edges' small steps from the k-mesh to the true extrema, and the spin–orbit shift"], "caution": "Some of these results are doubtful; see the notes after them.", "electron_barrier_eV": 1.19, "hole_barrier_eV": 1.04, "hse06_band_gap_eV": 2.23, "interface_energy_J_per_m2": 1.05, "interface_energy_with_no_reservoir_J_per_m2": 1.5, "values_are": "means over the cells", "cells_without_a_result": 0, "barrier_standard_error_eV": 0.1, "barrier_standard_error_is": "from these cells' scatter", "chemical_potentials_against_the_elements_eV": {"Ga": -0.53, "P": -0.53, "Ni": -0.16, "Ge": -0.49}, "cells": [{"contact_face": "(100)", "contact_strains_percent": [-2.4, -2.4], "area_angstrom2": 59.4, "formula": "Ga32Ge20Ni67P36", "electron_barrier_eV": 1.09, "hole_barrier_eV": 1.15, "interface_energy_J_per_m2": 1.01, "depth_of_the_deepest_atom_whose_bonding_differs_from_the_bulks_angstrom": 5.5, "k_mesh": [4, 4, 1], "largest_force_eV_per_angstrom": 0.101, "relaxation_settled": true, "thickest_mixed_layer_angstrom": 2.6, "contact_atoms": 87, "contact_atoms_over_3.6_angstrom_from_the_semiconductors": 50, "structure_from_the_learned_potential": {"lattice_angstrom": [[7.707, 0.0, 0.0], [0.0, 7.707, 0.0], [-3.624, -1.107, 38.735]], "species": ["Ge", "Ge", "Ge", "Ge", "Ge", "Ni", "Ni", "Ni", "Ni", "Ni", "Ni", "Ni", "Ni", "P", "P", "Ni", "P", "Ni", "Ni", "P", "Ni", "Ni", "Ga", "Ga", "Ga", "Ga", "Ni", "P", "P", "P", "P", "Ga", "Ga", "Ga", "Ga", "P", "P", "P", "P", "Ga", "Ga", "Ga", "Ga", "P", "P", "P", "P", "Ga", "Ga", "Ga", "Ga", "P", "P", "P", "P", "Ga", "Ga", "Ga", "Ga", "P", "P", "P", "P", "Ga", "Ga", "Ga", "Ga", "P", "P", "P", "P", "Ga", "Ga", "Ga", "Ga", "P", "P", "P", "P", "Ga", "Ga", "Ga", "Ga", "P", "P", "P", "P", "Ni", "Ni", "Ni", "Ni", "Ni", "Ni", "Ni", "Ni", "Ni", "Ge", "Ni", "Ni", "Ni", "Ni", "Ge", "Ge", "Ge", "Ge", "Ni", "Ni", "Ni", "Ni", "Ni", "Ni", "Ni", "Ni", "Ni", "Ni", "Ge", "Ni", "Ge", "Ni", "Ge", "Ni", "Ge", "Ni", "Ge", "Ni", "Ni", "Ni", "Ni", "Ni", "Ni", "Ni", "Ni", "Ni", "Ni", "Ni", "Ge", "Ni", "Ge", "Ni", "Ge", "Ni", "Ge", "Ni", "Ge", "Ni", "Ni", "Ni", "Ni", "Ni", "Ni", "Ni", "Ni", "Ni", "Ni", "Ni"], "cartesian_positions_angstrom": [[2.824, 4.559, -13.425], [7.481, 3.032, -13.401], [5.946, 6.133, -13.349], [1.304, 7.634, -13.382], [4.414, 1.47, -13.311], [2.121, 2.173, -13.294], [5.097, 3.791, -13.174], [6.716, 0.792, -13.217], [0.531, 5.321, -13.036], [3.604, 6.901, -12.982], [6.273, 2.55, -11.285], [5.323, 5.436, -11.174], [2.462, 5.373, -11.186], [4.08, 3.68, -11.143], [0.185, 4.119, -11.074], [1.848, 0.357, -11.128], [7.42, 0.642, -11.129], [1.98, 2.94, -11.022], [3.981, 1.544, -10.801], [3.843, 6.999, -10.716], [0.042, 6.185, -10.594], [5.811, 7.664, -9.883], [5.497, 2.081, -8.951], [1.683, 5.822, -8.908], [6.264, 5.603, -8.865], [2.145, 1.92, -8.941], [3.717, 0.129, -8.67], [5.782, 7.655, -7.549], [1.944, 3.861, -7.556], [1.849, 7.708, -7.469], [5.796, 3.823, -7.465], [3.821, 3.868, -6.13], [3.836, -0.008, -6.105], [0.055, 3.827, -6.133], [-0.067, 0.022, -6.097], [3.854, 5.781, -4.769], [3.854, 1.927, -4.769], [0.0, 5.781, -4.769], [0.0, 1.927, -4.769], [5.781, 1.927, -3.406], [5.781, 5.781, -3.406], [1.927, 1.927, -3.406], [1.927, 5.781, -3.406], [5.781, 3.854, -2.044], [5.781, 0.0, -2.044], [1.927, 3.854, -2.044], [1.927, 0.0, -2.044], [0.0, 0.0, -0.681], [0.0, 3.854, -0.681], [3.854, 0.0, -0.681], [3.854, 3.854, -0.681], [0.0, 1.927, 0.681], [0.0, 5.781, 0.681], [3.854, 1.927, 0.681], [3.854, 5.781, 0.681], [1.927, 5.781, 2.044], [1.927, 1.927, 2.044], [5.781, 5.781, 2.044], [5.781, 1.927, 2.044], [1.927, 0.0, 3.406], [1.927, 3.854, 3.406], [5.781, 0.0, 3.406], [5.781, 3.854, 3.406], [3.854, 3.854, 4.769], [3.854, 0.0, 4.769], [7.708, 3.854, 4.769], [7.708, 0.0, 4.769], [3.851, 5.78, 6.138], [3.85, 1.926, 6.132], [7.708, 5.78, 6.128], [7.709, 1.926, 6.138], [1.918, 5.785, 7.492], [5.788, 5.776, 7.49], [1.931, 1.92, 7.498], [5.775, 1.935, 7.492], [1.913, 3.854, 8.843], [5.793, 7.707, 8.839], [1.939, 7.701, 8.882], [5.768, 3.857, 8.88], [0.001, 0.031, 10.209], [3.883, 7.675, 10.216], [3.826, 3.886, 10.214], [-0.003, 3.82, 10.21], [3.851, 1.925, 11.646], [-0.003, 5.778, 11.691], [0.002, 1.924, 11.775], [3.853, 5.78, 11.783], [3.149, 3.806, 12.682], [7.215, 7.686, 12.683], [0.493, 3.872, 12.686], [4.562, 0.048, 12.684], [5.736, 2.579, 12.72], [1.974, 1.267, 12.724], [5.804, 5.309, 12.736], [1.901, 6.244, 12.734], [-0.002, 5.776, 14.454], [3.851, 1.921, 14.578], [3.058, 7.394, 14.635], [4.648, 4.156, 14.637], [1.607, 2.754, 14.637], [6.095, 1.09, 14.635], [0.769, 0.395, 14.669], [6.936, 3.447, 14.669], [5.367, 6.542, 14.684], [2.336, 5.008, 14.682], [2.308, 1.173, 16.456], [1.527, 6.553, 16.4], [6.933, 7.301, 16.41], [6.176, 4.998, 16.4], [3.852, 5.776, 16.406], [3.099, 3.464, 16.472], [0.77, 4.25, 16.412], [-0.003, 1.921, 16.39], [5.396, 2.67, 16.458], [4.605, 0.38, 16.472], [0.769, 0.377, 18.24], [3.069, 7.302, 18.24], [5.395, 6.545, 18.244], [-0.004, 5.774, 18.229], [2.308, 5.004, 18.243], [4.635, 4.248, 18.239], [6.936, 3.463, 18.24], [1.521, 2.696, 18.239], [3.852, 1.92, 18.259], [6.183, 1.144, 18.241], [2.308, 1.15, 20.048], [1.535, 6.544, 20.046], [6.934, 7.312, 20.048], [6.166, 5.002, 20.05], [3.85, 5.774, 20.051], [3.08, 3.465, 20.041], [0.769, 4.236, 20.044], [0.0, 1.922, 20.052], [5.394, 2.693, 20.043], [4.62, 0.377, 20.045], [0.771, 0.376, 21.835], [3.07, 7.302, 21.863], [5.394, 6.54, 21.834], [0.007, 5.764, 21.862], [2.311, 5.006, 21.85], [4.615, 4.233, 21.867], [6.933, 3.462, 21.838], [1.542, 2.709, 21.859], [3.847, 1.92, 21.83], [6.168, 1.151, 21.847], [2.299, 1.159, 23.645], [1.53, 6.544, 23.717], [6.954, 7.289, 23.648], [6.158, 5.006, 23.681], [3.848, 5.771, 23.705], [3.074, 3.472, 23.702], [0.764, 4.247, 23.692], [0.004, 1.908, 23.651], [5.385, 2.689, 23.668], [4.63, 0.374, 23.626]]}, "structure_relaxed_in_r2scan": {"lattice_angstrom": [[7.707, 0.0, 0.0], [0.0, 7.707, 0.0], [-3.634, -1.089, 38.744]], "species": ["Ge", "Ge", "Ge", "Ge", "Ge", "Ni", "Ni", "Ni", "Ni", "Ni", "Ni", "Ni", "Ni", "P", "P", "Ni", "P", "Ni", "Ni", "P", "Ni", "Ni", "Ga", "Ga", "Ga", "Ga", "Ni", "P", "P", "P", "P", "Ga", "Ga", "Ga", "Ga", "P", "P", "P", "P", "Ga", "Ga", "Ga", "Ga", "P", "P", "P", "P", "Ga", "Ga", "Ga", "Ga", "P", "P", "P", "P", "Ga", "Ga", "Ga", "Ga", "P", "P", "P", "P", "Ga", "Ga", "Ga", "Ga", "P", "P", "P", "P", "Ga", "Ga", "Ga", "Ga", "P", "P", "P", "P", "Ga", "Ga", "Ga", "Ga", "P", "P", "P", "P", "Ni", "Ni", "Ni", "Ni", "Ni", "Ni", "Ni", "Ni", "Ni", "Ge", "Ni", "Ni", "Ni", "Ni", "Ge", "Ge", "Ge", "Ge", "Ni", "Ni", "Ni", "Ni", "Ni", "Ni", "Ni", "Ni", "Ni", "Ni", "Ge", "Ni", "Ge", "Ni", "Ge", "Ni", "Ge", "Ni", "Ge", "Ni", "Ni", "Ni", "Ni", "Ni", "Ni", "Ni", "Ni", "Ni", "Ni", "Ni", "Ge", "Ni", "Ge", "Ni", "Ge", "Ni", "Ge", "Ni", "Ge", "Ni", "Ni", "Ni", "Ni", "Ni", "Ni", "Ni", "Ni", "Ni", "Ni", "Ni"], "cartesian_positions_angstrom": [[2.825, 4.536, -13.415], [7.494, 3.022, -13.403], [5.963, 6.126, -13.318], [1.288, 7.627, -13.402], [4.412, 1.465, -13.302], [2.128, 2.136, -13.306], [5.1, 3.782, -13.18], [6.71, 0.799, -13.256], [0.547, 5.316, -13.085], [3.577, 6.902, -13.008], [6.262, 2.539, -11.29], [5.278, 5.459, -11.156], [2.476, 5.369, -11.175], [4.12, 3.657, -11.152], [0.229, 4.114, -11.122], [1.84, 0.383, -11.177], [7.414, 0.645, -11.171], [2.015, 2.94, -11.02], [3.962, 1.547, -10.746], [3.818, 7.026, -10.71], [0.053, 6.176, -10.644], [5.81, 7.675, -9.915], [5.525, 2.066, -8.947], [1.658, 5.818, -8.919], [6.306, 5.625, -8.884], [2.185, 1.916, -8.939], [3.765, 0.116, -8.585], [5.805, 7.673, -7.571], [1.943, 3.86, -7.558], [1.82, 7.702, -7.499], [5.802, 3.838, -7.488], [3.829, 3.87, -6.148], [3.826, -0.008, -6.118], [0.052, 3.828, -6.142], [-0.065, 0.02, -6.101], [3.854, 5.781, -4.769], [3.854, 1.927, -4.769], [0.0, 5.781, -4.769], [0.0, 1.927, -4.769], [5.781, 1.927, -3.406], [5.781, 5.781, -3.406], [1.927, 1.927, -3.406], [1.927, 5.781, -3.406], [5.781, 3.854, -2.044], [5.781, 0.0, -2.044], [1.927, 3.854, -2.044], [1.927, 0.0, -2.044], [0.0, 0.0, -0.681], [0.0, 3.854, -0.681], [3.854, 0.0, -0.681], [3.854, 3.854, -0.681], [0.0, 1.927, 0.681], [0.0, 5.781, 0.681], [3.854, 1.927, 0.681], [3.854, 5.781, 0.681], [1.927, 5.781, 2.044], [1.927, 1.927, 2.044], [5.781, 5.781, 2.044], [5.781, 1.927, 2.044], [1.927, 0.0, 3.406], [1.927, 3.854, 3.406], [5.781, 0.0, 3.406], [5.781, 3.854, 3.406], [3.854, 3.854, 4.769], [3.854, 0.0, 4.769], [7.708, 3.854, 4.769], [7.708, 0.0, 4.769], [3.854, 5.78, 6.145], [3.854, 1.927, 6.133], [7.707, 5.781, 6.133], [7.706, 1.927, 6.14], [1.918, 5.784, 7.507], [5.789, 5.776, 7.508], [1.933, 1.913, 7.505], [5.773, 1.939, 7.506], [1.904, 3.846, 8.848], [5.802, 7.713, 8.85], [1.952, 7.701, 8.899], [5.754, 3.858, 8.899], [0.01, 0.047, 10.226], [3.902, 7.665, 10.236], [3.803, 3.892, 10.236], [-0.011, 3.802, 10.226], [3.854, 1.925, 11.642], [-0.002, 5.778, 11.662], [0.001, 1.924, 11.777], [3.852, 5.779, 11.809], [3.156, 3.787, 12.679], [7.247, 7.671, 12.676], [0.458, 3.884, 12.676], [4.551, 0.062, 12.679], [5.735, 2.618, 12.708], [1.973, 1.227, 12.707], [5.827, 5.326, 12.734], [1.877, 6.226, 12.734], [-0.002, 5.776, 14.456], [3.853, 1.922, 14.578], [3.057, 7.405, 14.625], [4.65, 4.145, 14.626], [1.626, 2.753, 14.612], [6.08, 1.09, 14.612], [0.771, 0.398, 14.668], [6.935, 3.445, 14.668], [5.361, 6.544, 14.67], [2.344, 5.007, 14.67], [2.308, 1.177, 16.456], [1.536, 6.55, 16.389], [6.936, 7.298, 16.395], [6.17, 5.0, 16.39], [3.852, 5.776, 16.387], [3.096, 3.47, 16.469], [0.769, 4.253, 16.395], [-0.001, 1.921, 16.363], [5.398, 2.664, 16.458], [4.61, 0.372, 16.47], [0.776, 0.376, 18.232], [3.068, 7.295, 18.237], [5.393, 6.547, 18.245], [-0.003, 5.778, 18.22], [2.311, 5.001, 18.242], [4.637, 4.257, 18.233], [6.93, 3.466, 18.232], [1.508, 2.7, 18.235], [3.853, 1.921, 18.248], [6.196, 1.136, 18.241], [2.31, 1.15, 20.049], [1.536, 6.544, 20.049], [6.938, 7.308, 20.054], [6.17, 5.002, 20.053], [3.852, 5.772, 20.058], [3.084, 3.462, 20.04], [0.769, 4.239, 20.042], [0.002, 1.922, 20.053], [5.394, 2.694, 20.041], [4.618, 0.378, 20.048], [0.768, 0.377, 21.84], [3.062, 7.294, 21.877], [5.399, 6.54, 21.834], [0.015, 5.753, 21.874], [2.31, 5.006, 21.848], [4.616, 4.234, 21.876], [6.932, 3.461, 21.844], [1.544, 2.718, 21.858], [3.843, 1.922, 21.835], [6.167, 1.158, 21.849], [2.3, 1.168, 23.639], [1.522, 6.543, 23.741], [6.957, 7.285, 23.637], [6.164, 5.004, 23.686], [3.843, 5.768, 23.711], [3.071, 3.48, 23.706], [0.77, 4.247, 23.708], [0.008, 1.914, 23.654], [5.384, 2.684, 23.674], [4.633, 0.374, 23.612]]}}, {"contact_face": "(110)", "contact_strains_percent": [3.5, -2.4], "area_angstrom2": 89.1, "formula": "Ga54Ge25Ni87P60", "electron_barrier_eV": 1.29, "hole_barrier_eV": 0.94, "interface_energy_J_per_m2": 1.1, "rough_electron_barriers_at_the_semiconductors_upper_and_lower_faces_from_the_field_in_its_middle_eV": [1.37, 1.22], "k_mesh": [4, 4, 1], "largest_force_eV_per_angstrom": 0.116, "relaxation_settled": true, "thickest_mixed_layer_angstrom": 3.1, "contact_atoms": 112, "contact_atoms_over_3.6_angstrom_from_the_semiconductors": 65, "structure_from_the_learned_potential": {"lattice_angstrom": [[3.854, 7.707, 0.0], [-7.707, 7.707, 0.0], [-2.022, 6.754, 39.248]], "species": ["Ni", "Ni", "Ni", "Ni", "Ni", "Ni", "Ni", "Ni", "Ni", "Ni", "Ge", "Ni", "Ge", "Ni", "Ge", "Ge", "Ge", "Ni", "Ni", "Ni", "P", "P", "Ni", "Ni", "Ni", "Ni", "Ni", "Ni", "Ni", "P", "P", "Ni", "P", "P", "Ni", "Ni", "Ga", "Ga", "Ga", "Ni", "Ga", "Ga", "Ga", "P", "P", "P", "P", "P", "P", "Ga", "Ga", "Ga", "Ga", "Ga", "Ga", "P", "P", "P", "P", "P", "P", "Ga", "Ga", "Ga", "Ga", "Ga", "Ga", "P", "P", "P", "P", "P", "P", "Ga", "Ga", "Ga", "Ga", "Ga", "Ga", "P", "P", "P", "P", "P", "P", "Ga", "Ga", "Ga", "Ga", "Ga", "Ga", "P", "P", "P", "P", "P", "P", "Ga", "Ga", "Ga", "Ga", "Ga", "Ga", "P", "P", "P", "P", "P", "P", "Ga", "Ga", "Ga", "Ga", "Ga", "Ga", "P", "P", "P", "P", "P", "P", "Ga", "Ga", "Ga", "Ga", "Ga", "Ga", "P", "P", "P", "P", "P", "P", "Ga", "Ga", "Ga", "Ga", "Ga", "Ga", "Ni", "P", "P", "P", "P", "P", "P", "Ni", "Ni", "Ni", "Ni", "Ni", "Ni", "Ni", "Ni", "Ni", "Ni", "Ni", "Ni", "Ni", "Ni", "Ge", "Ni", "Ge", "Ge", "Ge", "Ge", "Ni", "Ni", "Ni", "Ni", "Ni", "Ni", "Ni", "Ni", "Ni", "Ni", "Ge", "Ge", "Ge", "Ge", "Ge", "Ni", "Ni", "Ni", "Ni", "Ni", "Ni", "Ni", "Ni", "Ni", "Ni", "Ni", "Ni", "Ni", "Ni", "Ni", "Ge", "Ge", "Ge", "Ge", "Ge", "Ni", "Ni", "Ni", "Ni", "Ni", "Ni", "Ni", "Ni", "Ni", "Ni", "Ni", "Ni", "Ni", "Ni", "Ni", "Ge", "Ge", "Ge", "Ge", "Ge", "Ni", "Ni", "Ni", "Ni", "Ni"], "cartesian_positions_angstrom": [[-0.116, 8.114, -16.607], [-2.527, 12.821, -16.587], [-3.678, 15.131, -16.53], [1.099, 5.858, -16.533], [-0.972, 2.057, -16.524], [-1.393, 10.529, -16.463], [-5.434, 11.27, -16.403], [-4.339, 8.925, -16.41], [-3.359, 6.556, -16.342], [-2.218, 4.257, -16.326], [-2.121, 8.437, -15.464], [1.949, 7.848, -15.335], [-5.583, 6.991, -15.277], [-0.968, 6.147, -15.332], [0.692, 9.997, -15.308], [0.122, 3.933, -15.246], [-4.579, 13.232, -15.244], [-6.606, 9.365, -15.238], [-3.3, 11.27, -14.864], [-4.655, 4.752, -14.85], [-2.658, 5.335, -14.304], [-4.598, 9.641, -14.38], [-3.804, 15.161, -13.996], [-1.175, 2.182, -14.005], [1.171, 5.91, -13.968], [-0.044, 8.014, -13.979], [-1.305, 10.097, -13.971], [-3.588, 7.403, -13.867], [-5.707, 11.329, -13.629], [-2.083, 11.88, -13.002], [2.014, 7.911, -13.044], [-5.709, 6.299, -12.986], [-1.863, 8.299, -12.75], [-1.905, 3.863, -12.76], [-5.775, 8.697, -12.93], [-1.284, 6.12, -12.724], [0.403, 3.864, -11.885], [-4.251, 11.579, -11.743], [-7.456, 7.579, -11.577], [-1.992, 10.151, -11.558], [-4.201, 7.619, -11.52], [-3.826, 3.831, -11.466], [0.269, 7.695, -11.442], [0.077, 1.94, -10.356], [0.012, 5.682, -10.291], [-3.862, 9.623, -10.297], [-3.911, 13.42, -10.219], [-3.879, 5.759, -10.152], [-0.002, 9.597, -10.129], [-1.812, 1.96, -8.882], [-1.899, 5.776, -8.865], [1.915, 5.806, -8.841], [-5.805, 9.668, -8.869], [-1.984, 13.444, -8.842], [-1.969, 9.62, -8.81], [1.935, 7.737, -7.504], [-1.902, 3.858, -7.495], [-5.789, 7.71, -7.522], [-1.93, 7.683, -7.486], [1.923, 3.868, -7.489], [-1.94, 11.546, -7.467], [0.006, 0.004, -6.132], [0.01, 3.855, -6.117], [0.008, 7.718, -6.132], [-3.845, 3.851, -6.132], [-3.868, 7.7, -6.135], [-3.863, 11.561, -6.115], [0.0, 1.927, -4.769], [0.0, 5.781, -4.769], [0.0, 9.634, -4.769], [-3.854, 5.781, -4.769], [-3.854, 9.634, -4.769], [-3.854, 13.488, -4.769], [-5.781, 5.781, -3.406], [-5.781, 9.634, -3.406], [1.927, 5.781, -3.406], [-1.927, 1.927, -3.406], [-1.927, 5.781, -3.406], [-1.927, 9.634, -3.406], [-5.781, 7.708, -2.044], [1.927, 3.854, -2.044], [1.927, 7.708, -2.044], [-1.927, 3.854, -2.044], [-1.927, 7.708, -2.044], [-1.927, 11.561, -2.044], [-3.854, 3.854, -0.681], [-3.854, 7.708, -0.681], [-3.854, 11.561, -0.681], [0.0, 0.0, -0.681], [0.0, 3.854, -0.681], [0.0, 7.708, -0.681], [-3.854, 5.781, 0.681], [-3.854, 9.634, 0.681], [-3.854, 13.488, 0.681], [0.0, 1.927, 0.681], [0.0, 5.781, 0.681], [0.0, 9.634, 0.681], [1.927, 9.634, 2.044], [-1.927, 5.781, 2.044], [-1.927, 9.634, 2.044], [-5.781, 5.781, 2.044], [-5.781, 9.634, 2.044], [1.927, 5.781, 2.044], [-1.927, 3.854, 3.406], [-1.927, 7.708, 3.406], [-1.927, 11.561, 3.406], [-5.781, 7.708, 3.406], [1.927, 3.854, 3.406], [1.927, 7.708, 3.406], [0.0, 0.0, 4.769], [0.0, 3.854, 4.769], [0.0, 7.708, 4.769], [-3.854, 3.854, 4.769], [-3.854, 7.708, 4.769], [-3.854, 11.561, 4.769], [-0.037, 1.94, 6.144], [-0.011, 5.792, 6.136], [0.059, 9.638, 6.145], [-3.86, 5.76, 6.133], [-3.856, 9.631, 6.108], [-3.854, 13.48, 6.131], [-1.901, 9.581, 7.415], [-5.795, 9.633, 7.45], [1.927, 5.866, 7.486], [-1.929, 13.464, 7.502], [-1.94, 5.719, 7.511], [-1.911, 1.981, 7.631], [1.86, 3.898, 8.774], [-1.932, 7.686, 8.773], [-5.805, 7.7, 8.798], [-2.042, 11.459, 8.819], [2.07, 7.73, 8.956], [-1.964, 3.912, 9.014], [0.024, 7.615, 10.082], [-3.876, 7.815, 10.118], [-3.989, 11.551, 10.128], [0.08, 3.716, 10.286], [-7.513, 7.862, 10.467], [-0.729, 11.295, 10.691], [-2.425, 4.215, 11.173], [-4.854, 9.637, 11.489], [0.445, 5.836, 11.614], [-3.588, 6.116, 11.684], [-3.42, 13.3, 11.726], [-1.016, 8.926, 11.81], [-1.602, 2.199, 11.86], [0.624, 1.968, 12.023], [1.022, 8.08, 12.551], [-3.084, 8.713, 12.578], [-1.401, 12.672, 12.56], [-3.905, 11.26, 12.606], [-1.594, 6.434, 12.648], [-0.503, 4.133, 12.711], [-6.271, 7.361, 12.71], [2.316, 5.794, 12.794], [0.15, 10.516, 12.833], [-3.92, 6.744, 13.815], [1.552, 3.651, 13.931], [-1.539, 2.17, 13.995], [-0.953, 8.493, 13.999], [-5.108, 9.156, 14.028], [-3.266, 13.117, 14.053], [3.329, 7.642, 14.044], [-2.025, 10.717, 14.042], [-2.682, 4.579, 14.071], [0.293, 6.084, 14.178], [1.233, 8.016, 15.227], [-4.893, 4.912, 15.19], [-3.052, 8.744, 15.214], [0.522, 1.806, 15.22], [-4.107, 11.082, 15.223], [-0.596, 4.119, 15.246], [-1.828, 6.499, 15.249], [-5.994, 7.247, 15.224], [2.366, 5.646, 15.301], [0.151, 10.333, 15.29], [-1.612, 2.225, 16.534], [-3.94, 6.838, 16.489], [1.481, 3.733, 16.517], [-0.863, 8.411, 16.52], [-3.161, 13.016, 16.508], [3.382, 7.603, 16.476], [-2.762, 4.553, 16.505], [-5.101, 9.184, 16.525], [0.289, 6.092, 16.562], [-2.003, 10.687, 16.482], [0.109, 10.334, 17.772], [1.276, 8.019, 17.752], [-6.059, 7.226, 17.722], [-4.904, 4.917, 17.723], [-0.643, 4.141, 17.742], [0.482, 1.814, 17.756], [-2.972, 8.777, 17.738], [-1.821, 6.471, 17.756], [2.42, 5.692, 17.783], [-4.103, 11.092, 17.753], [-2.776, 4.54, 18.992], [-5.089, 9.165, 18.995], [0.314, 6.088, 19.014], [-2.005, 10.703, 19.005], [3.381, 7.605, 18.99], [-1.634, 2.235, 19.012], [-3.936, 6.849, 18.976], [1.481, 3.738, 19.002], [-0.847, 8.397, 19.0], [-3.167, 13.01, 19.003], [-4.9, 4.907, 20.232], [0.097, 10.299, 20.292], [0.477, 1.842, 20.257], [-6.051, 7.241, 20.199], [-1.805, 6.478, 20.236], [-0.636, 4.173, 20.205], [-4.116, 11.087, 20.291], [-2.967, 8.802, 20.24], [1.269, 8.008, 20.271], [2.414, 5.649, 20.302], [-3.909, 6.856, 21.421], [1.446, 3.749, 21.513], [-0.847, 8.403, 21.51], [-3.168, 12.971, 21.481], [-1.611, 2.216, 21.476], [-2.756, 4.521, 21.444], [-5.12, 9.174, 21.487], [0.302, 6.103, 21.512], [-2.001, 10.722, 21.566], [3.395, 7.577, 21.455]]}, "structure_relaxed_in_r2scan": {"lattice_angstrom": [[3.854, 7.707, 0.0], [-7.707, 7.707, 0.0], [-1.943, 6.745, 39.285]], "species": ["Ni", "Ni", "Ni", "Ni", "Ni", "Ni", "Ni", "Ni", "Ni", "Ni", "Ge", "Ni", "Ge", "Ni", "Ge", "Ge", "Ge", "Ni", "Ni", "Ni", "P", "P", "Ni", "Ni", "Ni", "Ni", "Ni", "Ni", "Ni", "P", "P", "Ni", "P", "P", "Ni", "Ni", "Ga", "Ga", "Ga", "Ni", "Ga", "Ga", "Ga", "P", "P", "P", "P", "P", "P", "Ga", "Ga", "Ga", "Ga", "Ga", "Ga", "P", "P", "P", "P", "P", "P", "Ga", "Ga", "Ga", "Ga", "Ga", "Ga", "P", "P", "P", "P", "P", "P", "Ga", "Ga", "Ga", "Ga", "Ga", "Ga", "P", "P", "P", "P", "P", "P", "Ga", "Ga", "Ga", "Ga", "Ga", "Ga", "P", "P", "P", "P", "P", "P", "Ga", "Ga", "Ga", "Ga", "Ga", "Ga", "P", "P", "P", "P", "P", "P", "Ga", "Ga", "Ga", "Ga", "Ga", "Ga", "P", "P", "P", "P", "P", "P", "Ga", "Ga", "Ga", "Ga", "Ga", "Ga", "P", "P", "P", "P", "P", "P", "Ga", "Ga", "Ga", "Ga", "Ga", "Ga", "Ni", "P", "P", "P", "P", "P", "P", "Ni", "Ni", "Ni", "Ni", "Ni", "Ni", "Ni", "Ni", "Ni", "Ni", "Ni", "Ni", "Ni", "Ni", "Ge", "Ni", "Ge", "Ge", "Ge", "Ge", "Ni", "Ni", "Ni", "Ni", "Ni", "Ni", "Ni", "Ni", "Ni", "Ni", "Ge", "Ge", "Ge", "Ge", "Ge", "Ni", "Ni", "Ni", "Ni", "Ni", "Ni", "Ni", "Ni", "Ni", "Ni", "Ni", "Ni", "Ni", "Ni", "Ni", "Ge", "Ge", "Ge", "Ge", "Ge", "Ni", "Ni", "Ni", "Ni", "Ni", "Ni", "Ni", "Ni", "Ni", "Ni", "Ni", "Ni", "Ni", "Ni", "Ni", "Ge", "Ge", "Ge", "Ge", "Ge", "Ni", "Ni", "Ni", "Ni", "Ni"], "cartesian_positions_angstrom": [[-0.255, 8.136, -16.607], [-2.655, 12.765, -16.525], [-3.698, 15.172, -16.547], [0.948, 5.826, -16.547], [-1.071, 2.062, -16.556], [-1.461, 10.531, -16.485], [-5.354, 11.328, -16.333], [-4.501, 8.902, -16.521], [-3.43, 6.548, -16.405], [-2.277, 4.257, -16.348], [-2.326, 8.451, -15.494], [1.858, 7.806, -15.423], [-5.578, 6.989, -15.32], [-1.111, 6.209, -15.314], [0.574, 10.001, -15.317], [0.043, 3.925, -15.275], [-4.69, 13.371, -15.258], [-6.687, 9.461, -15.296], [-3.356, 11.719, -14.283], [-4.646, 4.698, -14.849], [-2.62, 5.117, -14.286], [-4.57, 9.94, -14.608], [-3.846, 15.302, -14.055], [-1.298, 2.058, -14.072], [1.024, 5.894, -13.983], [-0.082, 8.047, -13.991], [-1.493, 10.034, -13.991], [-3.475, 7.063, -13.834], [-5.808, 11.38, -13.605], [-1.75, 11.826, -12.808], [1.95, 7.794, -13.095], [-5.873, 6.19, -13.139], [-1.891, 8.205, -12.75], [-1.867, 3.716, -12.735], [-5.568, 8.556, -13.332], [-1.256, 6.05, -12.714], [0.384, 3.978, -11.829], [-4.211, 11.623, -11.836], [-7.334, 7.685, -11.685], [-1.914, 10.022, -11.488], [-4.279, 7.552, -11.602], [-3.7, 3.808, -11.309], [0.266, 7.7, -11.444], [0.094, 1.976, -10.375], [0.034, 5.728, -10.213], [-3.894, 9.624, -10.402], [-3.877, 13.477, -10.309], [-3.835, 5.785, -10.106], [0.047, 9.563, -10.062], [-1.757, 1.94, -8.856], [-1.879, 5.801, -8.818], [1.98, 5.818, -8.857], [-5.777, 9.675, -8.896], [-1.982, 13.445, -8.867], [-2.004, 9.631, -8.851], [1.969, 7.727, -7.488], [-1.891, 3.858, -7.488], [-5.779, 7.713, -7.54], [-1.928, 7.721, -7.479], [1.946, 3.871, -7.504], [-1.942, 11.548, -7.487], [0.031, 0.003, -6.129], [0.026, 3.856, -6.125], [0.02, 7.722, -6.137], [-3.844, 3.847, -6.14], [-3.87, 7.702, -6.138], [-3.857, 11.559, -6.12], [0.0, 1.927, -4.769], [0.0, 5.781, -4.769], [0.0, 9.634, -4.769], [-3.854, 5.781, -4.769], [-3.854, 9.634, -4.769], [-3.854, 13.488, -4.769], [-5.781, 5.781, -3.406], [-5.781, 9.634, -3.406], [1.927, 5.781, -3.406], [-1.927, 1.927, -3.406], [-1.927, 5.781, -3.406], [-1.927, 9.634, -3.406], [-5.781, 7.708, -2.044], [1.927, 3.854, -2.044], [1.927, 7.708, -2.044], [-1.927, 3.854, -2.044], [-1.927, 7.708, -2.044], [-1.927, 11.561, -2.044], [-3.854, 3.854, -0.681], [-3.854, 7.708, -0.681], [-3.854, 11.561, -0.681], [0.0, 0.0, -0.681], [0.0, 3.854, -0.681], [0.0, 7.708, -0.681], [-3.854, 5.781, 0.681], [-3.854, 9.634, 0.681], [-3.854, 13.488, 0.681], [0.0, 1.927, 0.681], [0.0, 5.781, 0.681], [0.0, 9.634, 0.681], [1.927, 9.634, 2.044], [-1.927, 5.781, 2.044], [-1.927, 9.634, 2.044], [-5.781, 5.781, 2.044], [-5.781, 9.634, 2.044], [1.927, 5.781, 2.044], [-1.927, 3.854, 3.406], [-1.927, 7.708, 3.406], [-1.927, 11.561, 3.406], [-5.781, 7.708, 3.406], [1.927, 3.854, 3.406], [1.927, 7.708, 3.406], [0.0, 0.0, 4.769], [0.0, 3.854, 4.769], [0.0, 7.708, 4.769], [-3.854, 3.854, 4.769], [-3.854, 7.708, 4.769], [-3.854, 11.561, 4.769], [-0.026, 1.941, 6.142], [-0.011, 5.795, 6.132], [0.061, 9.639, 6.144], [-3.854, 5.763, 6.129], [-3.846, 9.634, 6.107], [-3.849, 13.483, 6.125], [-1.897, 9.599, 7.421], [-5.781, 9.631, 7.449], [1.929, 5.877, 7.475], [-1.923, 13.462, 7.491], [-1.94, 5.718, 7.511], [-1.904, 1.987, 7.62], [1.891, 3.911, 8.747], [-1.933, 7.693, 8.765], [-5.786, 7.692, 8.794], [-2.002, 11.477, 8.831], [2.073, 7.74, 8.952], [-1.933, 3.911, 9.018], [0.021, 7.641, 10.065], [-3.856, 7.814, 10.116], [-3.957, 11.57, 10.104], [0.124, 3.733, 10.258], [-7.509, 7.875, 10.432], [-0.686, 11.337, 10.722], [-2.371, 4.201, 11.188], [-4.769, 9.66, 11.419], [0.399, 5.876, 11.591], [-3.61, 6.097, 11.681], [-3.482, 13.325, 11.723], [-0.967, 8.93, 11.813], [-1.524, 2.21, 11.902], [0.683, 1.982, 11.916], [1.15, 8.105, 12.655], [-3.043, 8.727, 12.615], [-1.453, 12.694, 12.564], [-3.92, 11.292, 12.613], [-1.639, 6.368, 12.678], [-0.425, 4.111, 12.716], [-6.306, 7.343, 12.728], [2.246, 5.682, 12.819], [0.149, 10.521, 12.859], [-3.946, 6.736, 13.813], [1.573, 3.582, 13.965], [-1.579, 2.211, 14.046], [-0.937, 8.446, 13.982], [-5.104, 9.113, 13.989], [-3.298, 13.099, 14.08], [3.281, 7.597, 14.023], [-2.05, 10.705, 14.015], [-2.664, 4.561, 14.067], [0.268, 6.119, 14.183], [1.238, 8.023, 15.251], [-4.891, 4.886, 15.17], [-3.036, 8.741, 15.212], [0.499, 1.746, 15.221], [-4.102, 11.06, 15.255], [-0.58, 4.117, 15.264], [-1.856, 6.485, 15.26], [-6.013, 7.224, 15.223], [2.329, 5.62, 15.327], [0.108, 10.314, 15.306], [-1.617, 2.222, 16.552], [-3.962, 6.827, 16.485], [1.474, 3.695, 16.522], [-0.879, 8.402, 16.524], [-3.175, 12.995, 16.511], [3.369, 7.567, 16.491], [-2.769, 4.527, 16.512], [-5.103, 9.151, 16.516], [0.267, 6.091, 16.579], [-2.015, 10.686, 16.504], [0.101, 10.332, 17.792], [1.26, 8.01, 17.749], [-6.069, 7.206, 17.725], [-4.906, 4.914, 17.722], [-0.648, 4.128, 17.765], [0.481, 1.796, 17.764], [-2.988, 8.758, 17.737], [-1.844, 6.458, 17.765], [2.396, 5.661, 17.804], [-4.128, 11.063, 17.783], [-2.786, 4.533, 19.011], [-5.097, 9.14, 19.012], [0.296, 6.063, 19.023], [-2.017, 10.694, 19.007], [3.366, 7.585, 18.986], [-1.639, 2.207, 19.016], [-3.952, 6.84, 18.993], [1.466, 3.721, 19.032], [-0.863, 8.399, 19.004], [-3.179, 12.989, 19.006], [-4.919, 4.895, 20.239], [0.116, 10.299, 20.331], [0.478, 1.821, 20.275], [-6.08, 7.223, 20.215], [-1.807, 6.479, 20.25], [-0.668, 4.142, 20.246], [-4.126, 11.073, 20.328], [-2.976, 8.793, 20.245], [1.244, 7.971, 20.247], [2.418, 5.636, 20.311], [-3.931, 6.843, 21.436], [1.414, 3.736, 21.539], [-0.862, 8.415, 21.508], [-3.173, 12.961, 21.502], [-1.601, 2.192, 21.461], [-2.776, 4.563, 21.478], [-5.124, 9.157, 21.502], [0.294, 6.035, 21.502], [-1.984, 10.687, 21.56], [3.361, 7.583, 21.463]]}}], "notes_on_the_results": {"notes": ["in cells 1 and 2 the two interfaces together are rich in the semiconductor's anions, as the search could choose among a face's endings and add atoms; a real contact with fewer to draw on could have another barrier", "in all of its cells the two crystals have mixed, so the interface isn't abrupt: the barrier there is that of the mixed layer found, and not of the contact's own crystal and face, and the interface energy includes the heat of that reaction, as far as this thin cell and short search let it go", "the search could add or remove atoms at the chemical potentials given, as if from a reservoir, and the interface energy includes what that gained; had the two crystals been their only source, with pure elements left over, the same cells would give 1.50 J/m², or less if those elements reacted in turn"]}, "run_times": ["structure search with the learned potential PET-MAD, 2 runs (155 to 226 atoms): 1,066 to 1,181 s each on 16 vCPUs (AMD EPYC).", "r²SCAN relaxation in our DFT code, 2 runs (155 to 226 atoms): 143 to 1,643 s each on 16 vCPUs (AMD EPYC, Intel Xeon).", "r²SCAN single point in our DFT code (155 atoms): 2,188 s on 16 vCPUs (Intel Xeon).", "r²SCAN single point in our DFT code (226 atoms): 276 s on 60 vCPUs (AMD EPYC)."]}